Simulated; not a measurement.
{"formula": "Li3V2(HPO4)2(PO4)2", "space_group": "P1", "property": "refractive index and optical absorption", "method": {"name": "r²SCAN+U by independent particles, moved to HSE06's gap, without excitons, local fields, phonons or spin–orbit coupling", "program": "dft", "known_error": "We have no test on magnets, and in our tests on 54 other crystals with direct gaps over 1.2 eV, it missed the refractive index measured below the gap by 3% on average."}, "notes": ["HSE06 can hold up moments and open a false gap in a compound that is really a metal, as many with one d electron or a mixed valence are.", "The onsets share the error of HSE06's gap. In our tests on seven magnetic oxides of Ti or V, HSE06's gap was 0.9 to 2.2 eV wider than the measured one.", "Coordinates of k are in the reciprocal axes of the conventional cell.", "The remaining notes are on the crystal's structure and ground state.", "In our tests on oxides, the gap in r²SCAN with a U missed measured ones by 0.5 eV on average, and was about as often too wide as too narrow.", "r²SCAN+U can choose the wrong magnetic order, or give one to a crystal that really has none."], "caution": "Some of these results are doubtful; see the notes after them.", "structure": {"cell": {"a": 4.814, "b": 7.457, "c": 7.943, "alpha": 89.33, "beta": 89.4, "gamma": 75.53}, "sites": [["Li", "1a", 0, 0, 0], ["Li", "1a", 0.2163, 0.6866, 0.2598], ["Li", "1a", 0.5094, 0.4901, 0.7627], ["V", "1a", 0.1022, 0.8538, 0.6323], ["V", "1a", 0.6168, 0.3423, 0.1341], ["H", "1a", 0.0691, 0.3625, 0.6205], ["H", "1a", 0.584, 0.8589, 0.1453], ["P", "1a", 0.2477, 0.0837, 0.2904], ["P", "1a", 0.483, 0.1105, 0.783], ["P", "1a", 0.7372, 0.5879, 0.4788], ["P", "1a", 0.984, 0.6109, 0.9771], ["O", "1a", 0.0978, 0.6561, 0.8032], ["O", "1a", 0.1547, 0.0269, 0.4629], ["O", "1a", 0.2361, 0.5005, 0.0831], ["O", "1a", 0.2686, 0.9866, 0.805], ["O", "1a", 0.3578, 0.2877, 0.6895], ["O", "1a", 0.3765, 0.8964, 0.195], ["O", "1a", 0.4593, 0.2016, 0.3049], ["O", "1a", 0.4793, 0.6959, 0.5856], ["O", "1a", 0.6024, 0.1478, 0.9523], ["O", "1a", 0.6312, 0.5401, 0.3111], ["O", "1a", 0.7476, 0.9852, 0.684], ["O", "1a", 0.7647, 0.4943, 0.9554], ["O", "1a", 0.865, 0.7909, 0.0723], ["O", "1a", 0.8585, 0.4103, 0.5846], ["O", "1a", 0.9589, 0.7045, 0.4579], ["O", "1a", 0.9933, 0.1776, 0.18]], "relaxed_in": "r²SCAN+U (U = 1 eV on V)", "starting_structure": "a calculated one from the Materials Project"}, "values": {"refractive_index_at_long_wavelengths": 1.82, "electronic_permittivity": 3.32, "refractive_index_at_589_nm": 1.5, "refractive_index_at_589_nm_by_polarisation": {"at 39° from c": 1.06, "at 45° from b": 1.63, "at 13° from a": 1.82}, "birefringence_at_long_wavelengths": 0.16, "birefringence_at_589_nm": 0.764, "abbe_number": null, "onset_of_direct_absorption_at_1_per_μm_eV": 1.84, "onset_above_band_gap_eV": 0.1, "onset_of_direct_absorption_at_10_per_μm_eV": 1.91, "direct_absorption_at_589_nm_per_μm": 7.9, "efficiency_of_an_ideal_solar_cell_0.5_μm_thick_by_direct_absorption_percent": 13.5}, "ground_state": {"method": "r²SCAN+U", "program": "dft", "energy_above_hull_meV_per_atom": 21, "magnetic_order": "ferromagnetic", "kind_of_order_is_decided_in_this_method": false}, "notes_on_the_results": {"notes": ["Every transition is moved up by 1.32 eV, which makes the least direct gap 1.76 eV, as in HSE06. That is also its band gap, to within 0.02 eV.", "The transition across r²SCAN+U's least direct gap, at the zone-boundary point k = (0, 0.5, 0), is forbidden or nearly so: its Kane energy 2|p|²/m is under 0.01 eV. No transition at that point up to 3.0 eV higher has a mean Kane energy of 1 eV.", "Some polarisation reaches 1 per μm at 1.82 eV, and at 1.93 eV all of them do, a spread of 0.11 eV. The first polarisation lies at 55° from a and the last at 41° from a, 74° apart.", "Up to 9 eV, the mean ε₂, smoothed by 0.1 eV, has 5 peaks, of which the lowest in energy and the most prominent are 1.6 at 2.0 eV, 1.4 at 4.1 eV, 1.6 at 5.2 eV and 1.7 at 8.2 eV.", "Light of 589 nm lies above the direct gap, so the index there is the real part of a complex one, which we haven't tested and which can change fast with the wavelength. The mean index doesn't rise from 656 nm to 486, where it is 2.33 and 1.78, so it has no Abbe number.", "The mean indices, the absorption, its onsets and the efficiency are from n and k averaged over the three principal polarisations, whose permittivities are the eigenvalues of the complex tensor. The electronic permittivity is the mean of those eigenvalues in the static limit, and so needn't be the mean index squared. At 589 nm the three polarisations have indices of 1.06, 1.63 and 1.82, and coefficients 4πk/λ of 20, 3.6 and 0.55 per μm. The onsets that are given for single polarisations are for linear ones, which needn't be these. Where the polarisations differ much, a real film or powder can be far from their mean, depending on its grains' size and orientation.", "Sunlight (AM1.5G) offers 21.3 mA/cm² above the band gap of 1.74 eV, of which a film 500 nm thick on a mirror, with no reflection at its front, absorbs 10.3. With only the radiative loss of a perfect absorber with that gap, a film's efficiency would be 13.5%. That is as uncertain as the absorption near the edge.", "The shift exceeds the gap that it corrects, so the strength of the absorption near the edge is uncertain. Where that absorption is strong, the index is uncertain too, even at long wavelengths. In a magnet one shift for all transitions is crude, and those within an ion's own shell, which colour many such crystals, are missing.", "The remaining notes are on the crystal's structure and ground state.", "The magnetic order is undecided, since the lowest states are too close to rank with confidence.", "The gap depends on the order: in r²SCAN+U and on the same k-points, another state, with opposed spins and no net moment, has a gap that is 0.15 eV wider."]}, "run_times": {"this_property": ["HSE06 single point with band energies (27 atoms, 32 k-points, bands at 8 k-points, spin-polarised): 8.1 min on 16 vCPUs (Intel Xeon).", "r²SCAN+U single point with independent-particle optics (27 atoms, 144 k-points, 155 bands, k·p interpolation between the k-points, spin-polarised): 5.2 min on 16 vCPUs (Intel Xeon).", "r²SCAN+U single point with independent-particle optics (27 atoms, 144 k-points, 1 k-point for the optics, 41 empty bands, spin-polarised): 3.5 min on 16 vCPUs (Intel Xeon).", "Together these used 4.5 vCPU-hours."]}}